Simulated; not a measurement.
{"material": "amorphous B₈₀H₂₀ at 2.102 g/cm³", "family": "covalent amorphous films", "design": {"base": "B", "second": "H", "second_percent": 20, "third": null, "third_percent": 0, "fourth": null, "fourth_percent": 0, "packing": 95}, "nominal_atomic_percent": {"B": 80.0, "H": 20.0}, "method": "One cell of this glass, which learned potentials quenched from the melt and DFT then relaxed. One cell's values scatter about the glass's. Springs hindered gas molecules from forming while it was hot, and where there is Si they also hinder any O from bonding to C or H. The density is an input. So fast a quench leaves far more dangling bonds than a real film has, and the composition may really crystallise or unmix. VASP then calculated the cells in r²SCAN+rVV10 at one k-point, without spin. A cell counts as relaxed if no force is over 0.15 eV/Å. A learned potential proposes how the ions follow a strain or a field, and directions in which it slides are pinned. That can leave one cell's modulus a fifth too high. The moduli are Voigt's averages, an upper bound. Neighbours are counted within 0.4 Å of the sum of their covalent radii but not across four-membered rings, and their means are over the atoms other than hydrogen. The mean bond length averages each kind of bond's median, and leaves out bonds to hydrogen. The formation energy is from the elements' crystals and molecules, whose runs had their own cutoff and k-meshes, with no correction. The electrons' responses are plain r²SCAN's. The spectrum is of independent electrons on a finer mesh, with the empty bands raised by HSE06's shift. The index is at 633 nm, from ε∞ in a finite field, with that spectrum's dispersion. A defect's absorption can pull a cell's index below √ε∞.", "check_against_measurements": {"summary": "Against measurements on deposited films, at their measured densities, this method's mean error, and its root-mean-square error in a change, were: Young's modulus 15% high and 31% (9 cases, and 4 with no value); index 31% high and 76% (10 cases, and 7 with no value); dielectric constant κ 4% low and 23% (13 cases, and 1 with no value). Over amorphous materials of all sorts, they were 1% high and 2% for 50 bond lengths, and 1% high and 13% for 53 coordination numbers. The index did no better than predicting no change. No formation energy or thermal conductivity was compared.", "properties": {"Young's modulus": {"bar": "missed, with an error in a change of 31%, against a bar of 22% and 143% for predicting no change", "least_change_taken_as_resolved": "37%"}, "dielectric constant κ": {"bar": "missed, with an error in a change of 23%, against a bar of 15% and 40% for predicting no change", "least_change_taken_as_resolved": "27%"}, "mean bond length": {"bar": "missed, with an error in a change of 2.7% among films, against a bar of 2% and 22% for predicting no change", "least_change_taken_as_resolved": "4%"}, "mean coordination number": {"bar": "missed, with an error in a change of 13% (15% among films), against a bar of 10% and 69% for predicting no change", "least_change_taken_as_resolved": "17%"}}, "failed": {"refractive index": "an error in a change of 76%, against a bar of 3.5% and 18% for predicting no change"}}, "caution": "Some of these results are doubtful; see the notes after them.", "atoms_in_the_cell": {"B": 91, "H": 23}, "density_g_per_cm3": 2.102, "youngs_modulus_gpa": 286.806, "mean_coordination": 5.945, "mean_bond_length_angstrom": 1.769, "formation_energy_ev_per_atom": 0.089, "pressure_gpa": 4.328, "bulk_modulus_gpa": 162.88, "shear_modulus_gpa": 118.856, "hse06_gap_between_levels_at_gamma_ev": 0.735, "failures": ["It gave no response to a field. The electrons didn't reach self-consistency."], "structure_from_the_learned_potential": {"cubic_cell_side_angstrom": 9.265, "positions_angstrom": {"B": [[3.104, 1.807, 2.466], [5.753, 6.86, 2.882], [3.892, 3.157, 3.087], [1.675, 2.255, 1.592], [8.481, 6.36, 1.838], [8.679, 1.813, 4.655], [4.002, 6.726, 2.867], [0.24, 9.185, 2.392], [3.096, 8.207, 0.654], [4.72, 3.264, 4.565], [0.39, 5.661, 2.967], [3.469, 1.302, 6.246], [3.942, 3.165, 0.292], [2.041, 7.945, 6.162], [6.592, 5.838, 4.142], [7.617, 3.47, 6.447], [6.328, 1.287, 6.203], [6.969, 5.753, 2.305], [3.253, 4.153, 4.371], [0.295, 1.146, 6.199], [6.557, 1.861, 0.722], [7.933, 1.851, 6.138], [3.393, 5.871, 4.265], [6.111, 4.171, 4.587], [3.991, 0.409, 4.77], [3.11, 0.418, 9.065], [0.329, 6.003, 7.481], [5.751, 0.43, 4.772], [0.224, 1.393, 1.525], [0.261, 9.166, 0.669], [8.128, 1.269, 3.145], [2.024, 3.646, 5.421], [5.022, 5.741, 1.705], [1.566, 1.308, 9.194], [0.292, 8.671, 6.183], [5.701, 3.316, 0.406], [4.902, 8.354, 5.424], [6.19, 4.386, 1.718], [4.692, 5.01, 5.136], [3.97, 0.359, 1.547], [0.322, 6.184, 4.564], [7.848, 6.414, 6.966], [8.814, 5.36, 6.001], [7.067, 4.338, 3.251], [1.124, 2.077, 4.652], [0.844, 6.314, 1.5], [1.688, 4.91, 2.117], [8.053, 2.268, 1.491], [3.109, 8.101, 2.362], [3.35, 3.857, 8.134], [1.598, 1.26, 3.211], [6.602, 0.414, 9.079], [6.358, 8.838, 6.235], [8.133, 7.982, 1.584], [5.758, 0.45, 7.646], [6.63, 8.239, 0.678], [3.083, 1.817, 0.748], [8.646, 1.947, 7.651], [5.719, 3.184, 3.059], [3.136, 0.308, 3.305], [6.58, 0.391, 3.318], [8.669, 7.889, 4.664], [8.069, 1.337, 9.147], [4.875, 1.827, 5.388], [4.948, 1.897, 7.114], [7.789, 6.464, 5.191], [4.892, 3.238, 8.136], [4.896, 8.301, 7.147], [1.133, 7.857, 4.669], [1.656, 8.65, 9.04], [4.932, 6.627, 4.328], [8.661, 7.826, 7.648], [1.545, 7.865, 1.46], [2.033, 6.417, 6.957], [7.777, 7.934, 6.16], [4.605, 3.996, 1.771], [3.258, 4.933, 2.713], [1.24, 5.195, 5.983], [8.06, 8.704, 3.245], [6.593, 1.841, 2.442], [1.128, 7.768, 7.627], [6.554, 8.264, 2.385], [5.72, 0.398, 1.53], [1.92, 2.072, 6.144], [8.086, 8.684, 9.07], [1.121, 2.104, 7.736], [1.664, 8.641, 3.233], [2.103, 6.495, 5.196], [4.028, 0.461, 7.663], [3.454, 8.841, 6.252], [2.224, 3.363, 7.077]], "H": [[5.005, 7.101, 5.493], [0.192, 3.037, 7.859], [5.945, 4.055, 8.647], [6.066, 7.332, 0.181], [3.15, 4.318, 0.059], [1.494, 5.318, 0.871], [4.921, 7.259, 7.71], [2.961, 6.093, 7.634], [7.221, 3.977, 7.424], [6.681, 3.626, 5.574], [8.56, 4.128, 5.841], [4.428, 4.447, 7.663], [3.695, 7.345, 0.12], [4.762, 5.231, 6.286], [0.642, 4.389, 2.905], [6.96, 6.007, 7.64], [0.301, 5.266, 8.405], [8.32, 3.413, 1.375], [4.802, 6.097, 0.602], [9.026, 5.996, 0.692], [0.222, 2.976, 4.5], [8.151, 3.916, 3.427], [1.483, 3.534, 1.54]]}}, "structure_relaxed_by_dft": {"cubic_cell_side_angstrom": 9.265, "positions_angstrom": {"B": [[3.106, 1.802, 2.516], [5.756, 6.865, 2.864], [3.884, 3.187, 3.047], [1.662, 2.136, 1.616], [8.432, 6.387, 1.731], [8.707, 1.768, 4.637], [4.008, 6.702, 2.839], [0.219, 9.164, 2.4], [3.142, 8.194, 0.632], [4.711, 3.28, 4.545], [0.385, 5.632, 3.01], [3.443, 1.26, 6.216], [3.912, 3.196, 0.274], [2.082, 7.912, 6.156], [6.63, 5.841, 4.093], [7.593, 3.513, 6.548], [6.274, 1.326, 6.134], [6.996, 5.72, 2.269], [3.225, 4.133, 4.369], [0.284, 1.162, 6.224], [6.538, 1.907, 0.719], [7.917, 1.879, 6.204], [3.377, 5.865, 4.244], [6.088, 4.206, 4.578], [3.996, 0.375, 4.756], [3.18, 0.418, 9.095], [0.302, 6.035, 7.517], [5.749, 0.437, 4.752], [0.18, 1.385, 1.529], [0.265, 9.134, 0.68], [8.11, 1.269, 3.151], [1.996, 3.601, 5.409], [5.075, 5.762, 1.657], [1.613, 1.289, 9.185], [0.294, 8.683, 6.167], [5.663, 3.356, 0.377], [4.93, 8.315, 5.391], [6.172, 4.395, 1.668], [4.617, 4.972, 5.151], [3.99, 0.352, 1.544], [0.288, 6.19, 4.584], [7.805, 6.434, 6.962], [8.797, 5.334, 6.035], [7.062, 4.343, 3.252], [1.124, 2.051, 4.701], [0.836, 6.32, 1.472], [1.672, 4.755, 2.05], [8.048, 2.286, 1.52], [3.133, 8.08, 2.349], [3.289, 3.869, 8.121], [1.603, 1.203, 3.238], [6.606, 0.441, 9.064], [6.378, 8.85, 6.207], [8.17, 8.015, 1.578], [5.793, 0.477, 7.649], [6.635, 8.259, 0.68], [3.09, 1.833, 0.763], [8.705, 1.973, 7.689], [5.683, 3.187, 3.044], [3.161, 0.278, 3.314], [6.561, 0.408, 3.297], [8.686, 7.906, 4.651], [8.079, 1.37, 9.179], [4.836, 1.84, 5.346], [4.906, 1.903, 7.078], [7.788, 6.457, 5.192], [4.855, 3.263, 8.09], [4.945, 8.29, 7.126], [1.138, 7.848, 4.662], [1.673, 8.648, 9.049], [4.957, 6.552, 4.314], [8.685, 7.838, 7.644], [1.582, 7.851, 1.458], [2.042, 6.396, 6.966], [7.754, 7.932, 6.139], [4.587, 4.061, 1.762], [3.222, 4.907, 2.714], [1.193, 5.163, 6.088], [8.041, 8.724, 3.268], [6.552, 1.862, 2.431], [1.145, 7.796, 7.637], [6.56, 8.25, 2.38], [5.722, 0.415, 1.544], [1.974, 2.087, 6.192], [8.093, 8.728, 9.062], [1.141, 2.097, 7.754], [1.66, 8.613, 3.214], [2.084, 6.46, 5.189], [4.034, 0.445, 7.652], [3.487, 8.808, 6.244], [2.063, 3.514, 7.06]], "H": [[5.118, 7.072, 5.438], [0.266, 3.06, 7.893], [5.872, 4.057, 8.551], [6.095, 7.333, 0.195], [3.12, 4.328, 0.068], [1.449, 5.274, 0.861], [4.989, 7.256, 7.704], [2.981, 6.069, 7.629], [7.32, 4.068, 7.544], [6.639, 3.847, 5.709], [8.583, 4.044, 5.878], [4.36, 4.396, 7.559], [3.727, 7.332, 0.088], [4.698, 5.231, 6.298], [0.793, 4.412, 3.037], [6.905, 6.024, 7.623], [0.242, 5.29, 8.441], [8.374, 3.432, 1.466], [4.864, 6.076, 0.534], [9.11, 5.966, 0.675], [0.244, 2.965, 4.495], [8.135, 3.884, 3.489], [1.429, 3.535, 1.55]]}}, "notes_on_the_results": {"known_limit": "A later test found that the cells of amorphous B₈₀H₂₀ at 2.102 g/cm³ (a packing of 95) have partly unmixed. On average, B is 96% of the atoms in a cell's richer half and 63% in the other, where a random mix would give about 86% and 74%. The means over the cells may therefore depend on their size, and needn't be a uniform film's. "}, "run_times": ["melt and quenches on learned NEPs in LAMMPS, and an anneal on PET-MAD-S 1.6, 6 runs (114 to 116 atoms): 6,205 to 6,564 s each on 4 vCPUs (AMD EPYC).", "r²SCAN+rVV10 relaxation in VASP, 6 runs (114 to 116 atoms): 349 to 905 s each on 16 vCPUs (AMD EPYC, Intel Xeon).", "r²SCAN response to a field in VASP, 3 runs (114 to 116 atoms): 312 to 834 s each on 16 vCPUs (AMD EPYC, Intel Xeon).", "r²SCAN+rVV10 force constants in VASP, 3 runs (114 to 116 atoms): 403 to 1,521 s each on 16 vCPUs (AMD EPYC, Intel Xeon).", "r²SCAN+rVV10 elastic constants in VASP, 6 runs (114 to 116 atoms): 326 to 847 s each on 16 vCPUs (AMD EPYC, Intel Xeon).", "HSE06 levels in VASP, 4 runs (114 to 116 atoms): 30 to 47 s each on 16 vCPUs (AMD EPYC, Intel Xeon).", "r²SCAN optical spectrum in VASP, 4 runs (114 to 116 atoms): 125 to 150 s each on 16 vCPUs (AMD EPYC, Intel Xeon).", "r²SCAN response to a field in VASP, with no result: 1,708 s on 16 vCPUs (AMD EPYC)."]}